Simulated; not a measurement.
{"formula": "Ba3P2Se8", "space_group": "P2_1/c", "property": "point defect", "of": {"defect": "Y on Ba's site", "site": ["Ba", "4e", 0.0783, 0.0083, 0.1478]}, "method": {"name": "r²SCAN+rVV10 supercell at one k-point, searched from several starting structures in PBEsol, corrected for its size, and set against HSE06's band edges", "program": "VASP 6.6.1, with our DFT code for the band edges and the permittivity, and pydefect 0.10.1 for the correction"}, "notes": ["Charges from +1 to −1 were calculated, in a supercell of 104 atoms whose images lie 13.8 Å apart. There, at one mean-value k-point, away from Γ, VASP relaxed 13 defect structures with PBEsol, and then, with r²SCAN+rVV10, the best at each charge that the defect held. A relaxation stops, often at its first step in the second functional, once it is predicted to gain under 4 meV more in the first or 8 meV in the second, and that gain is counted. One that runs out of steps may have up to 50 meV left. The size correction (after Kumagai and Oba) uses a static permittivity of 11.2 to 13.6 by axis. Of three sites it is on the one that is lowest at a charge of +1, by 0.14 and 0.21 eV in PBEsol. Its other charges were started only there, and on another site its levels may differ.", "The remaining notes are on the crystal's structure and ground state.", "The gap in r²SCAN+rVV10 is typically 20 to 30% too narrow, by our tests."], "caution": "Some of these results are doubtful; see the notes after them.", "values": {"host_band_gap_eV": 2.04, "stable_charges": [1, -1], "further_charges_may_be_stable": true, "transition_levels": [{"charges": "+1/-1", "above_valence_band_eV": 1.72, "below_conduction_band_eV": 0.32}], "formation_energy_with_fermi_level_at_valence_band_top_eV": {"+1": 0.46, "-1": 3.9}, "formation_energy_with_fermi_level_in_mid_gap_eV": 1.47, "growth_for_these_energies": {"favours_the_defect": "most", "chemical_potentials_from_elements_at_0_K_eV": {"Y": -5.53, "Ba": -4.65}, "in_equilibrium_with": ["the phases into which the crystal would decompose, in its place", "solid BaSe from the Materials Project", "solid BaSe₃ from the Materials Project", "solid BaY₂Se₄ from the Materials Project"]}}, "structure": {"cell": {"a": 18.019, "b": 6.888, "c": 12.241, "beta": 89.69}, "sites": [["Ba", "4e", 0.0783, 0.0083, 0.1478], ["Ba", "4e", 0.2545, 0.0682, 0.4719], ["Ba", "4e", 0.4231, 0.516, 0.3271], ["P", "4e", 0.1389, 0.5459, 0.3326], ["P", "4e", 0.3619, 0.0206, 0.1673], ["Se", "4e", 0.0695, 0.716, 0.8975], ["Se", "4e", 0.0908, 0.2309, 0.8927], ["Se", "4e", 0.1248, 0.5472, 0.1537], ["Se", "4e", 0.2486, 0.5856, 0.409], ["Se", "4e", 0.2513, 0.1429, 0.2005], ["Se", "4e", 0.3781, 0.7345, 0.0913], ["Se", "4e", 0.4199, 0.0098, 0.326], ["Se", "4e", 0.421, 0.2345, 0.0646]], "relaxed_in": "r²SCAN+rVV10", "starting_structure": "a calculated one from the Materials Project"}, "ground_state": {"method": "r²SCAN+rVV10", "program": "our DFT code", "energy_above_hull_meV_per_atom": 7, "magnetic_order": "none"}, "notes_on_the_results": {"notes": ["Aligned by the mean electrostatic potential, HSE06's valence-band top lies 0.31 eV below r²SCAN+rVV10's, and its conduction-band bottom 0.25 eV above r²SCAN+rVV10's, whose gap is 1.48 eV with the supercell's settings. Unless it is said below, a deep level stays put while those edges move, so its depth changes by that edge's shift.", "The level (+1/−1) is where those two charges cross, but the charge 0 may be stable between them, since the search for a trapped electron found only one that has at most a quarter of its orbital on any one atom, and whose depth this method can't give. The charge of −1 may not be stable at all, since the state at a charge of 0 may lie lower.", "At a charge of +1, it has 8 Se at 2.97 to 3.72 Å and 1 P at 3.63 Å, where Ba had 9 Se at 3.29 to 3.81 Å and 1 P at 3.93 Å (of which 1 Se is now 4.33 Å away), and lies 0.4 Å off the site, and 2 Se atoms have moved 0.6 to 0.8 Å towards the defect's site. At a charge of −1, it has 7 Se at 2.77 to 3.10 Å and 1 P at 4.01 Å, where Ba had 9 Se at 3.29 to 3.81 Å and 1 P at 3.93 Å (of which 2 Se are now 3.96 to 4.65 Å away), and lies 0.5 Å off the site, and 2 Se atoms have moved 0.8 to 1.0 Å towards the defect's site.", "These energies put the crystal 7 meV per atom above its competing phases of other formulas, which is within the functional's error, so it is taken as level with them, which narrows the chemical potentials' range or fixes them.", "At a charge of −1 the extra electrons spread widely from each of the search's usual starting structures that settled in PBEsol, whose conduction band lies too low. So four distorted starting structures were relaxed again at a k-point where that band lies 0.22 eV higher. The lowest structure that kept those electrons localised was relaxed in r²SCAN+rVV10 at the usual k-point, and kept them there too.", "These further numbers aren't settled. A state at a charge of 0 isn't counted, since a carrier might trap itself more deeply. If it is counted, then by r²SCAN+rVV10's own states, at +1, 0 and −1, (+1/0) lies 0.11 eV inside the conduction band. A carrier in a wide orbital is counted from its band edge there, and moves with it from r²SCAN to HSE06. The energy of an electron in a wide orbital depends on the cell. At its one k-point, the perfect crystal's lowest empty level lies 0.23 eV above the conduction-band bottom. At a charge of 0 the search for a trapped electron found one that is bound by 0.17 eV, but only 18% of it lies on its leading atom. The distortion that traps the electron costs 0.51 eV, so that its light would peak at 1.36 eV.", "This Y has its usual valence at a charge of +1, so at −1 the last electrons may be trapped on the host's atoms beside it. Only the nearest neighbours are listed, so longer bonds may be left out. Where Y has a partly filled d shell, its levels are less sure, since r²SCAN misplaces such a shell.", "The remaining notes are on the crystal's structure and ground state.", "Learned potentials relaxed some other structures of this formula and put them higher, and DFT didn't calculate them, so one may still be lower."], "on_the_method": {"known_error": "Twenty donors' levels were 0.15 eV from measured ones on average, but the seven deeper than 0.1 eV were 0.4 off and the worst 1.4; formation energies were 0.5 eV off for Schottky and Frenkel pairs, nearly all in halides, and a like calculation of neutral oxygen vacancies was 0.8 eV off."}}, "run_times": {"this_property": ["Our DFT code, r²SCAN single point, 2 runs (52 atoms): 12 s (8 k-points) and 31 s (30 k-points) on 16 vCPUs (AMD EPYC).", "Our DFT code, r²SCAN single point with band energies, 3 runs (52 atoms): from 19 s (8 k-points, bands at 5 k-points) to 51 s (8 k-points, bands at 32 k-points) on 16 vCPUs (AMD EPYC), summing to 1.7 min.", "Our DFT code, HSE06 single point (52 atoms, 4 k-points): 7.3 min on 32 vCPUs (AMD EPYC).", "Our DFT code, r²SCAN DFPT Γ-point phonons, permittivity and Born charges with their ground state (52 atoms, 12 k-points, further k-points of its own for the field's response): 15 min on 16 vCPUs (AMD EPYC).", "pydefect, finite-size charge corrections, 20 runs: 2 to 7 s each on 4 vCPUs, summing to 60 s.", "Its runs, timed or not, include those on the perfect crystal, and any on an element, but not those behind its hull of competing phases."]}}